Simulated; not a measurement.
{"formula": "AgMgVO4", "space_group": "I-4", "property": "dielectric response", "method": {"name": "r²SCAN perturbation theory, at 0 K", "program": "dft", "known_error": "In our tests against measurements, in r²SCAN, electronic permittivities under 5, in transition metals' compounds, were typically 10% off (4 crystals), and static ones under 20 were 4% off (85, mostly measured at room temperature)."}, "notes": ["The indices and the reflectance, at normal incidence, hold well below the gap and above the vibrations, and the polarisability is by Clausius and Mossotti's relation. A single permittivity is a mean over directions, and the single index and the reflectance follow from the mean electronic permittivity. The principal indices are listed lowest first, and the birefringence is their spread.", "Tensors have x along a and y in the plane of a and b, and a Born tensor is that of the atom at its site's listed position, with a row for each direction of the field.", "The listed frequencies are harmonic, at Γ and transverse, with each degenerate set given once. Stability away from Γ wasn't calculated.", "The static permittivity is for a cell that keeps its shape, so it leaves out any part from a piezoelectric strain.", "The remaining notes are on the crystal's structure and ground state.", "r²SCAN puts Cu's and Ag's filled d levels too high, so such a compound's gap is typically 0.8 to 1.5 eV too narrow, and can close."], "caution": "The crystal's structure or ground state is in some doubt; see the notes after the results.", "values": {"static_permittivity": 6.83, "electronic_permittivity": 3.42, "ionic_permittivity": 3.41, "refractive_index": 1.85, "principal_refractive_indices": [1.82, 1.82, 1.905], "birefringence": 0.085, "reflectance_below_the_gap": 0.089, "electronic_polarisability_Å3_per_formula_unit": 11.5, "static_permittivity_tensor": [[6.0, 0, 0], [0, 6.0, 0], [0, 0, 8.49]], "electronic_permittivity_tensor": [[3.31, 0, 0], [0, 3.31, 0], [0, 0, 3.63]], "born_charges_e": [{"site": "Ag", "mean": 1.17, "tensor": [[1.16, 0.16, 0], [-0.16, 1.16, 0], [0, 0, 1.2]]}, {"site": "Mg", "mean": 2.23, "tensor": [[2.18, -0.46, 0], [0.46, 2.18, 0], [0, 0, 2.33]]}, {"site": "V", "mean": 3.6, "tensor": [[3.32, -0.23, 0], [0.23, 3.32, 0], [0, 0, 4.16]]}, {"site": "O", "mean": -1.75, "tensor": [[-1.45, 0.58, -0.83], [0.31, -1.88, 0.85], [-0.73, 1.05, -1.92]]}], "infrared_active_frequencies_cm-1": [70, 90, 180, 298, 324, 339, 489, 500, 793, 809], "permittivity_that_each_adds": [0.7, 0.69, 0.03, 0.51, 0.33, 0.03, 0.02, 0.27, 0.37, 0.47], "other_optical_frequencies_cm-1": [314, 368, 859], "highest_polar_longitudinal_frequency_cm-1": 914}, "structure": {"cell": {"a": 5.138, "c": 8.189}, "sites": [["Ag", "2a", 0, 0, 0], ["Mg", "2b", 0, 0, 0.5], ["V", "2c", 0, 0.5, 0.25], ["O", "8g", 0.157, 0.2772, 0.3706]], "relaxed_in": "r²SCAN", "starting_structure": "a calculated one from the Alexandria database"}, "ground_state": {"method": "r²SCAN", "program": "dft", "energy_above_hull_meV_per_atom": 62, "magnetic_order": "none"}, "notes_on_the_results": {"notes": ["Of the 3.41 that the ions add to the mean permittivity, 0.70 comes from the vibration at 70 cm⁻¹ (kinetic energy 56% Ag, 20% O and 15% V), 0.69 from that at 90 cm⁻¹ (44% Ag, 36% O and 17% V) and 0.51 from that at 298 cm⁻¹ (49% Mg and 48% O). The polar vibrations' mean frequency, weighted by what each adds and taken over inverse squares, is 120 cm⁻¹.", "The lowest optical vibration's kinetic energy is 56% Ag, 20% O and 15% V, and the highest one's 100% O.", "The remaining notes are on the crystal's structure and ground state.", "Another structure of this formula, one from the Materials Project in space group Pnma, lies 51 meV per atom below the crystal."]}, "run_times": {"this_property": ["r²SCAN DFPT Γ-point phonons, permittivity and Born charges with their ground state (7 atoms, 128 k-points, further k-points of its own for the field's response): 9 s on 16 vCPUs (AMD EPYC)."]}}